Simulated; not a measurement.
{"formula": "La3Te4", "space_group": "I-43d", "property": "relaxed structure and ground state", "method": {"name": "PBEsol", "program": "dft", "in_general": "The crystal is relaxed with density functional theory in a plane-wave PAW code, using PBEsol, a GGA functional, with spin. DFT starts from a learned potential's guess (PET-MAD or PET-OMat) where that lies near the starting structure, and from the starting structure too where the guess goes far. A few collinear magnetic orders are tried wherever a moment survives, and the relaxation keeps the starting symmetry unless such an order lowers it. All this is at 0 K, for perfectly ordered crystals, without zero-point energy, spin–orbit coupling, a Hubbard U or long-range dispersion forces."}, "values": {"volume_Å3_per_atom": 30.86, "density_g_per_cm3": 7.13, "formation_energy_eV_per_atom": -1.621, "band_gap_eV": 0.0, "magnetic_order": "none"}, "structure": {"cell": {"a": 9.525}, "sites": [["La", "12a", 0.375, 0, 0.25], ["Te", "16c", 0.0772, 0.0772, 0.0772]], "relaxed_in": "PBEsol", "starting_structure": "a measured one from the Crystallography Open Database", "before_relaxation": {"space_group": "I-43d", "cell": {"a": 9.619}, "sites": [["La", "12a", 0.375, 0, 0.25], ["Te", "16c", 0.083, 0.083, 0.083]]}}, "measured": ["Measured at an unlisted temperature: a = 9.619 Å (Inorganic Materials (USSR) 1, 943, 1965; COD 1537887). The relaxed volume is 2.9% smaller. In the measured cell, the relaxed fractional coordinates put every atom within 0.10 Å of its measured place."], "notes_on_the_results": {"notes": ["Relaxed La₃Te₄: space group I-43d, 14 atoms in the primitive cell, 30.86 Å³ per atom, 7.13 g/cm³", "Neighbours: La has 8 Te (4 at 3.23 and 4 at 3.36 Å). Te has 6 La (3 at 3.23 and 3 at 3.36 Å).", "DFT ends in this structure both from the starting structure and from a learned potential's guess.", "Formation energy: −1.621 eV per atom, from double hcp La (space group P6_3/mmc) and trigonal Te (space group P3_121).", "Magnetism: no moments. No lower state came from starting with parallel or opposed spins.", "Band gap (PBEsol): none, so it is a metal. The density of states at the Fermi level, averaged over about 0.1 eV, is 0.89 per eV per atom."]}, "run_times": {"this_calculation": ["PBEsol single point, 10 runs (14 atoms): from 12 s (128 k-points, light settings) to 81 s (5×5×5 k-mesh, spin-polarised, light settings) on 4 vCPUs, summing to 6.0 min.", "PBEsol single point, 3 runs (spin-polarised, light settings): from 31 s (14 atoms, 5×5×5 k-mesh) to 83 s (28 atoms, 64 k-points) on 16 vCPUs (AMD EPYC), summing to 2.8 min.", "PBEsol relaxation, 2 runs (14 atoms): 71 s (32 k-points, 4 steps) and 2.4 min (5×5×5 k-mesh, 5 steps) on 4 vCPUs (Intel Xeon).", "PBEsol single point with band energies, 2 runs (14 atoms, 5×5×5 k-mesh, bands at 29 k-points): 41 to 47 s each on 4 vCPUs (AMD EPYC).", "Together these used 89 vCPU-minutes."]}}